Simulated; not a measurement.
{"material": "amorphous Ta₀.₆Zr₀.₄O₂.₃ on GaN", "family": "amorphous insulators on GaN and silicon carbide", "design": {"channel": "GaN", "host": "Ta", "guest": "Zr", "share": 0.4, "nitrogen": 0}, "what": "one periodic stack of amorphous Ta₀.₆Zr₀.₄O₂.₃ and GaN(0001), with two interfaces", "formula": "Ga120Ta18Zr12H18N120O78", "method": "Quenched from the melt with the learned potential PET-MAD, and partly relaxed in r²SCAN with the channel's inner planes held. The barriers use this stack's line-up, HSE06 edges for the channel, and dielectric-dependent PBE0 edges for the vibrating glass. The channel is two mirrored halves, whose backs are capped with hydrogen and face each other across a gap.", "check_against_measurements": {"summary": "Barriers for holes were compared with 18 photoemission values from three groups, mostly of simple oxides on GaN. A change of insulator within one group's values was 0.63 eV off, against 1.03 eV for predicting no change, but among the metal oxides alone it was hardly better than predicting no change. Barriers for electrons failed the same check (1.6 eV off, no better than no change), and oxynitrides, the interface's own dipole and the other properties are unchecked.", "properties": {"barrier for holes": {"bar": "missed, with an error in a change of 0.63 eV, where 0.5 was allowed and predicting no change gives 1.03", "least_change_taken_as_resolved": "0.65 eV"}}, "failed": {"barrier for electrons": "an error in a change of 1.63 eV, against a bar of 0.50 and 1.60 for predicting no change"}}, "known_limit": "Against 12 measured cases on GaN and SiC, ten of this method's conduction edges were within about 0.8 eV, as often high as low. MgO's was about 3 eV too low, and that of an oxide of Al and Ti 1.5 eV too high. So a change in the barrier for electrons between insulators was no better than predicting none.", "caveats": ["By our own rule, a cell is partly crystallised if its cations' strongest Bragg peak is over half a perfect crystal's. Glassy ones have 0.15 to 0.4 of it, and some lie between.", "The hybrid's gaps of these glasses can miss those of real films by about 2 eV either way. Silica's is 9.9 eV against a measured 8.9 (Afanas'ev and Stesmans, 2000), and MgO's barriers on GaN are 2.3 eV for holes and 0.1 for electrons, against a measured 1.2 and 2.8 (Supardan and colleagues, 2019)."], "against_photoemission": "This very pair wasn't compared. In the check's Ta₂O₅ on GaN, the insulator's conduction edge over the channel's valence edge is 0.78 eV above one group's measured value, and the barrier for holes is 0.44 eV above one group's measured value. This design may miss by another amount.", "quench_ps": 13.8, "partly_crystallised": false, "strongest_bragg_peak_of_the_cations": 0.221, "barriers_ev": {"electrons": 0.983, "holes": 1.348}, "r2scan_gap_at_one_k_point_ev": 2.401, "largest_force_left_ev_angstrom": 0.057, "structure_from_learned_potential": {"lattice_angstrom": [[9.567, 5.524, 0.0], [-9.567, 5.524, 0.0], [0.0, 0.0, 44.317]], "sites_fractional": [["Ga", 0.0025, 0.5005, 0.6329], ["Ga", 0.1681, 0.8333, 0.6319], ["Ga", 0.998, 0.001, 0.6317], ["Ga", 0.172, 0.3364, 0.6344], ["Ga", 0.3365, 0.669, 0.633], ["Ga", 0.3304, 0.1667, 0.6333], ["Ga", 0.5039, 0.498, 0.6343], ["Ga", 0.6685, 0.8362, 0.6332], ["Ga", 0.5004, 0.0029, 0.6336], ["Ga", 0.6676, 0.3332, 0.6327], ["Ga", 0.8361, 0.6623, 0.6298], ["Ga", 0.8319, 0.1687, 0.6353], ["N", 0.1691, 0.6674, 0.6182], ["N", 0.3333, 0.0017, 0.6189], ["N", 0.1635, 0.1678, 0.6184], ["N", 0.3392, 0.5027, 0.6193], ["N", 0.501, 0.8358, 0.6189], ["N", 0.5003, 0.3318, 0.6185], ["N", 0.6683, 0.6668, 0.6194], ["N", 0.8332, 0.0039, 0.6189], ["N", 0.6665, 0.1667, 0.6186], ["N", 0.8357, 0.4957, 0.6173], ["N", 0.0005, 0.8343, 0.6177], ["N", 0.0023, 0.332, 0.6198], ["Ga", 0.167, 0.6666, 0.5744], ["Ga", 0.3338, 0.0007, 0.5748], ["Ga", 0.1663, 0.1673, 0.5746], ["Ga", 0.3342, 0.5002, 0.575], ["Ga", 0.5, 0.8339, 0.5748], ["Ga", 0.5001, 0.3332, 0.5747], ["Ga", 0.666, 0.6665, 0.5748], ["Ga", 0.8332, 0.0011, 0.5748], ["Ga", 0.6669, 0.1666, 0.5749], ["Ga", 0.8337, 0.4985, 0.5738], ["Ga", 0.0005, 0.8339, 0.574], ["Ga", 0.0002, 0.3324, 0.5754], ["N", 0.0, 0.5, 0.5601], ["N", 0.1667, 0.8333, 0.5601], ["N", 0.0, 0.0, 0.5601], ["N", 0.1667, 0.3333, 0.5601], ["N", 0.3333, 0.6667, 0.5601], ["N", 0.3333, 0.1667, 0.5601], ["N", 0.5, 0.5, 0.5601], ["N", 0.6667, 0.8333, 0.5601], ["N", 0.5, 0.0, 0.5601], ["N", 0.6667, 0.3333, 0.5601], ["N", 0.8333, 0.6667, 0.5601], ["N", 0.8333, 0.1667, 0.5601], ["Ga", 0.0, 0.5, 0.5159], ["Ga", 0.1667, 0.8333, 0.5159], ["Ga", 0.0, 0.0, 0.5159], ["Ga", 0.1667, 0.3333, 0.5159], ["Ga", 0.3333, 0.6667, 0.5159], ["Ga", 0.3333, 0.1667, 0.5159], ["Ga", 0.5, 0.5, 0.5159], ["Ga", 0.6667, 0.8333, 0.5159], ["Ga", 0.5, 0.0, 0.5159], ["Ga", 0.6667, 0.3333, 0.5159], ["Ga", 0.8333, 0.6667, 0.5159], ["Ga", 0.8333, 0.1667, 0.5159], ["N", 0.1667, 0.6667, 0.5015], ["N", 0.3333, 1.0, 0.5015], ["N", 0.1667, 0.1667, 0.5015], ["N", 0.3333, 0.5, 0.5015], ["N", 0.5, 0.8333, 0.5015], ["N", 0.5, 0.3333, 0.5015], ["N", 0.6667, 0.6667, 0.5015], ["N", 0.8333, 1.0, 0.5015], ["N", 0.6667, 0.1667, 0.5015], ["N", 0.8333, 0.5, 0.5015], ["N", 0.0, 0.8333, 0.5015], ["N", 1.0, 0.3333, 0.5015], ["Ga", 0.1667, 0.6667, 0.4573], ["Ga", 0.3333, 1.0, 0.4573], ["Ga", 0.1667, 0.1667, 0.4573], ["Ga", 0.3333, 0.5, 0.4573], ["Ga", 0.5, 0.8333, 0.4573], ["Ga", 0.5, 0.3333, 0.4573], ["Ga", 0.6667, 0.6667, 0.4573], ["Ga", 0.8333, 1.0, 0.4573], ["Ga", 0.6667, 0.1667, 0.4573], ["Ga", 0.8333, 0.5, 0.4573], ["Ga", 0.0, 0.8333, 0.4573], ["Ga", 1.0, 0.3333, 0.4573], ["N", 0.0, 0.5, 0.4429], ["N", 0.1667, 0.8333, 0.4429], ["N", 0.0, 0.0, 0.4429], ["N", 0.1667, 0.3333, 0.4429], ["N", 0.3333, 0.6667, 0.4429], ["N", 0.3333, 0.1667, 0.4429], ["N", 0.5, 0.5, 0.4429], ["N", 0.6667, 0.8333, 0.4429], ["N", 0.5, 0.0, 0.4429], ["N", 0.6667, 0.3333, 0.4429], ["N", 0.8333, 0.6667, 0.4429], ["N", 0.8333, 0.1667, 0.4429], ["Ga", 0.0, 0.5, 0.3987], ["Ga", 0.1667, 0.8333, 0.3987], ["Ga", 0.0, 0.0, 0.3987], ["Ga", 0.1667, 0.3333, 0.3987], ["Ga", 0.3333, 0.6667, 0.3987], ["Ga", 0.3333, 0.1667, 0.3987], ["Ga", 0.5, 0.5, 0.3987], ["Ga", 0.6667, 0.8333, 0.3987], ["Ga", 0.5, 0.0, 0.3987], ["Ga", 0.6667, 0.3333, 0.3987], ["Ga", 0.8333, 0.6667, 0.3987], ["Ga", 0.8333, 0.1667, 0.3987], ["N", 0.1667, 0.6667, 0.3842], ["N", 0.3333, 1.0, 0.3842], ["N", 0.1667, 0.1667, 0.3842], ["N", 0.3333, 0.5, 0.3842], ["N", 0.5, 0.8333, 0.3842], ["N", 0.5, 0.3333, 0.3842], ["N", 0.6667, 0.6667, 0.3842], ["N", 0.8333, 1.0, 0.3842], ["N", 0.6667, 0.1667, 0.3842], ["N", 0.8333, 0.5, 0.3842], ["N", 0.0, 0.8333, 0.3842], ["N", 1.0, 0.3333, 0.3842], ["H", 0.3333, 1.0, 0.3612], ["H", 0.1667, 0.1667, 0.3612], ["H", 0.3333, 0.5, 0.3612], ["H", 0.5, 0.8333, 0.3612], ["H", 0.6667, 0.6667, 0.3612], ["H", 0.6667, 0.1667, 0.3612], ["H", 0.8333, 0.5, 0.3612], ["H", 0.0, 0.8333, 0.3612], ["H", 1.0, 0.3333, 0.3612], ["Ga", 0.9991, 0.5, 0.0039], ["Ga", 0.1613, 0.8325, 0.0004], ["Ga", 0.9973, 0.9972, 0.0005], ["Ga", 0.1643, 0.332, 0.9996], ["Ga", 0.3333, 0.6662, 0.001], ["Ga", 0.3328, 0.1645, 0.0017], ["Ga", 0.4994, 0.497, 0.9976], ["Ga", 0.6618, 0.826, 0.9994], ["Ga", 0.4951, 0.9962, 0.0006], ["Ga", 0.6707, 0.3436, 0.9968], ["Ga", 0.8211, 0.6573, 0.9986], ["Ga", 0.8314, 0.167, 0.0006], ["N", 0.169, 0.6694, 0.0146], ["N", 0.3289, 0.9961, 0.0152], ["N", 0.1657, 0.1668, 0.0142], ["N", 0.3322, 0.4975, 0.0136], ["N", 0.4985, 0.8325, 0.0148], ["N", 0.4999, 0.3332, 0.0136], ["N", 0.6592, 0.6614, 0.0147], ["N", 0.8283, 0.9966, 0.0131], ["N", 0.6637, 0.1689, 0.0127], ["N", 0.836, 0.5004, 0.0164], ["N", 0.9954, 0.83, 0.0152], ["N", 0.999, 0.3307, 0.0153], ["Ga", 0.1676, 0.668, 0.0588], ["Ga", 0.3325, 0.9991, 0.0588], ["Ga", 0.1666, 0.1668, 0.0584], ["Ga", 0.334, 0.4994, 0.058], ["Ga", 0.5002, 0.8334, 0.0586], ["Ga", 0.5012, 0.3344, 0.0578], ["Ga", 0.6659, 0.6656, 0.0582], ["Ga", 0.8324, 0.999, 0.058], ["Ga", 0.6663, 0.1681, 0.0576], ["Ga", 0.8329, 0.5002, 0.0592], ["Ga", 0.9991, 0.8323, 0.0584], ["Ga", 0.0002, 0.3326, 0.059], ["N", 0.0, 0.5, 0.073], ["N", 0.1667, 0.8333, 0.073], ["N", 0.0, 0.0, 0.073], ["N", 0.1667, 0.3333, 0.073], ["N", 0.3333, 0.6667, 0.073], ["N", 0.3333, 0.1667, 0.073], ["N", 0.5, 0.5, 0.073], ["N", 0.6667, 0.8333, 0.073], ["N", 0.5, 0.0, 0.073], ["N", 0.6667, 0.3333, 0.073], ["N", 0.8333, 0.6667, 0.073], ["N", 0.8333, 0.1667, 0.073], ["Ga", 0.0, 0.5, 0.1172], ["Ga", 0.1667, 0.8333, 0.1172], ["Ga", 0.0, 0.0, 0.1172], ["Ga", 0.1667, 0.3333, 0.1172], ["Ga", 0.3333, 0.6667, 0.1172], ["Ga", 0.3333, 0.1667, 0.1172], ["Ga", 0.5, 0.5, 0.1172], ["Ga", 0.6667, 0.8333, 0.1172], ["Ga", 0.5, 0.0, 0.1172], ["Ga", 0.6667, 0.3333, 0.1172], ["Ga", 0.8333, 0.6667, 0.1172], ["Ga", 0.8333, 0.1667, 0.1172], ["N", 0.1667, 0.6667, 0.1317], ["N", 0.3333, 1.0, 0.1317], ["N", 0.1667, 0.1667, 0.1317], ["N", 0.3333, 0.5, 0.1317], ["N", 0.5, 0.8333, 0.1317], ["N", 0.5, 0.3333, 0.1317], ["N", 0.6667, 0.6667, 0.1317], ["N", 0.8333, 1.0, 0.1317], ["N", 0.6667, 0.1667, 0.1317], ["N", 0.8333, 0.5, 0.1317], ["N", 0.0, 0.8333, 0.1317], ["N", 1.0, 0.3333, 0.1317], ["Ga", 0.1667, 0.6667, 0.1758], ["Ga", 0.3333, 1.0, 0.1758], ["Ga", 0.1667, 0.1667, 0.1758], ["Ga", 0.3333, 0.5, 0.1758], ["Ga", 0.5, 0.8333, 0.1758], ["Ga", 0.5, 0.3333, 0.1758], ["Ga", 0.6667, 0.6667, 0.1758], ["Ga", 0.8333, 1.0, 0.1758], ["Ga", 0.6667, 0.1667, 0.1758], ["Ga", 0.8333, 0.5, 0.1758], ["Ga", 0.0, 0.8333, 0.1758], ["Ga", 1.0, 0.3333, 0.1758], ["N", 0.0, 0.5, 0.1903], ["N", 0.1667, 0.8333, 0.1903], ["N", 0.0, 0.0, 0.1903], ["N", 0.1667, 0.3333, 0.1903], ["N", 0.3333, 0.6667, 0.1903], ["N", 0.3333, 0.1667, 0.1903], ["N", 0.5, 0.5, 0.1903], ["N", 0.6667, 0.8333, 0.1903], ["N", 0.5, 0.0, 0.1903], ["N", 0.6667, 0.3333, 0.1903], ["N", 0.8333, 0.6667, 0.1903], ["N", 0.8333, 0.1667, 0.1903], ["Ga", 0.0, 0.5, 0.2344], ["Ga", 0.1667, 0.8333, 0.2344], ["Ga", 0.0, 0.0, 0.2344], ["Ga", 0.1667, 0.3333, 0.2344], ["Ga", 0.3333, 0.6667, 0.2344], ["Ga", 0.3333, 0.1667, 0.2344], ["Ga", 0.5, 0.5, 0.2344], ["Ga", 0.6667, 0.8333, 0.2344], ["Ga", 0.5, 0.0, 0.2344], ["Ga", 0.6667, 0.3333, 0.2344], ["Ga", 0.8333, 0.6667, 0.2344], ["Ga", 0.8333, 0.1667, 0.2344], ["N", 0.1667, 0.6667, 0.2489], ["N", 0.3333, 1.0, 0.2489], ["N", 0.1667, 0.1667, 0.2489], ["N", 0.3333, 0.5, 0.2489], ["N", 0.5, 0.8333, 0.2489], ["N", 0.5, 0.3333, 0.2489], ["N", 0.6667, 0.6667, 0.2489], ["N", 0.8333, 1.0, 0.2489], ["N", 0.6667, 0.1667, 0.2489], ["N", 0.8333, 0.5, 0.2489], ["N", 0.0, 0.8333, 0.2489], ["N", 1.0, 0.3333, 0.2489], ["H", 0.3333, 1.0, 0.2719], ["H", 0.1667, 0.1667, 0.2719], ["H", 0.3333, 0.5, 0.2719], ["H", 0.5, 0.8333, 0.2719], ["H", 0.6667, 0.6667, 0.2719], ["H", 0.6667, 0.1667, 0.2719], ["H", 0.8333, 0.5, 0.2719], ["H", 0.0, 0.8333, 0.2719], ["H", 1.0, 0.3333, 0.2719], ["O", 0.3627, 0.1593, 0.9609], ["O", 0.0097, 0.3363, 0.9113], ["O", 0.3746, 0.4496, 0.7875], ["Ta", 0.8128, 0.6852, 0.7919], ["Zr", 0.3553, 0.3283, 0.7029], ["Zr", 0.7247, 0.8741, 0.7154], ["O", 0.6196, 0.0926, 0.9043], ["O", 0.3164, 0.4837, 0.7282], ["Ta", 0.6692, 0.9537, 0.8809], ["Ta", 0.5112, 0.1469, 0.815], ["Zr", 0.4275, 0.8499, 0.7055], ["O", 0.522, 0.7332, 0.7252], ["O", 0.7977, 0.907, 0.8626], ["O", 0.4277, 0.3733, 0.8521], ["O", 0.2149, 0.3807, 0.676], ["O", 0.095, 0.6003, 0.9041], ["O", 0.3092, 0.0306, 0.9044], ["O", 0.0426, 0.5043, 0.6735], ["O", 0.3506, 0.9375, 0.7369], ["Zr", 0.4239, 0.7839, 0.8183], ["Ta", 0.3822, 0.1198, 0.7514], ["O", 0.577, 0.9479, 0.8464], ["O", 0.6206, 0.9879, 0.7206], ["Ta", 0.1715, 0.5202, 0.8678], ["Ta", 0.7924, 0.231, 0.9233], ["Ta", 0.9902, 0.8236, 0.6913], ["O", 0.5229, 0.4785, 0.6762], ["O", 0.314, 0.6343, 0.9578], ["O", 0.748, 0.4918, 0.7895], ["O", 0.8461, 0.176, 0.9586], ["O", 0.1457, 0.3402, 0.9572], ["O", 0.2683, 0.6878, 0.85], ["Zr", 0.2656, 0.2974, 0.8152], ["Zr", 0.9714, 0.2389, 0.7573], ["Ta", 0.1715, 0.7771, 0.7598], ["O", 0.809, 0.1787, 0.6764], ["O", 0.2458, 0.176, 0.7415], ["O", 0.4966, 0.2908, 0.9081], ["Zr", 0.6797, 0.1908, 0.7038], ["Ta", 0.4566, 0.1055, 0.9351], ["O", 0.9851, 0.4789, 0.8555], ["O", 0.0301, 0.032, 0.9584], ["O", 0.8864, 0.6645, 0.917], ["O", 0.1475, 0.8294, 0.6734], ["O", 0.2991, 0.1875, 0.6725], ["O", 0.5644, 0.2013, 0.7688], ["O", 0.7263, 0.5088, 0.8726], ["O", 0.1868, 0.3908, 0.8435], ["O", 0.4452, 0.9688, 0.8024], ["Zr", 0.9829, 0.9238, 0.854], ["O", 0.0079, 0.5045, 0.9622], ["O", 0.6478, 0.2518, 0.9497], ["O", 0.5412, 0.4707, 0.7341], ["O", 0.2381, 0.7215, 0.7902], ["O", 0.8432, 0.0962, 0.9028], ["O", 0.3794, 0.2008, 0.7982], ["Ta", 0.92, 0.5759, 0.8798], ["O", 0.9729, 0.9657, 0.674], ["O", 0.9936, 0.7515, 0.8597], ["O", 0.4923, 0.6578, 0.8463], ["O", 0.1286, 0.8342, 0.9584], ["O", 0.3355, 0.6779, 0.6755], ["O", 0.5817, 0.5881, 0.9023], ["O", 0.4815, 0.7192, 0.7839], ["Ta", 0.9866, 0.8421, 0.9379], ["O", 0.8638, 0.641, 0.6709], ["O", 0.0724, 0.8842, 0.7293], ["O", 0.4948, 0.0102, 0.6755], ["Zr", 0.6658, 0.4676, 0.9252], ["O", 0.0483, 0.3617, 0.7239], ["O", 0.5966, 0.7825, 0.9597], ["O", 0.1757, 0.1056, 0.8493], ["O", 0.0072, 0.9602, 0.9025], ["O", 0.78, 0.1979, 0.7475], ["Ta", 0.4768, 0.649, 0.933], ["O", 0.4516, 0.1437, 0.8542], ["O", 0.2919, 0.5398, 0.9043], ["O", 0.7243, 0.659, 0.8296], ["O", 0.7992, 0.7305, 0.7134], ["O", 0.214, 0.9605, 0.7769], ["O", 0.9533, 0.3813, 0.7831], ["O", 0.6821, 0.3463, 0.6744], ["Ta", 0.4735, 0.5819, 0.7553], ["O", 0.4845, 0.5024, 0.9545], ["O", 0.2075, 0.6769, 0.7262], ["O", 0.5443, 0.8032, 0.903], ["Ta", 0.5759, 0.5608, 0.8586], ["O", 0.6931, 0.701, 0.7665], ["O", 0.814, 0.4059, 0.9096], ["Ta", 0.1762, 0.5127, 0.6994], ["Ta", 0.135, 0.5006, 0.9364], ["O", 0.0896, 0.1858, 0.7883], ["O", 0.7623, 0.4055, 0.731], ["Ta", 0.3342, 0.1849, 0.8808], ["O", 0.8406, 0.7753, 0.9645], ["O", 0.9091, 0.0256, 0.7428], ["O", 0.9492, 0.8884, 0.8048], ["O", 0.7076, 0.2514, 0.8144], ["O", 0.6707, 0.8501, 0.674], ["O", 0.4575, 0.9695, 0.9593], ["O", 0.2189, 0.2374, 0.9031], ["Ta", 0.772, 0.3434, 0.774], ["Zr", 0.043, 0.1646, 0.925], ["O", 0.4744, 0.21, 0.7161], ["Zr", 0.6981, 0.5086, 0.7023], ["Zr", 0.0598, 0.0059, 0.7659], ["O", 0.981, 0.7019, 0.7714], ["O", 0.7115, 0.4957, 0.9686]]}, "structure_after_r2scan": {"lattice_angstrom": [[9.567, 5.524, 0.0], [-9.567, 5.524, 0.0], [0.0, 0.0, 44.317]], "sites_fractional": [["Ga", 0.0029, 0.5004, 0.6328], ["Ga", 0.1685, 0.8334, 0.6319], ["Ga", 0.9985, 0.001, 0.6317], ["Ga", 0.1723, 0.3365, 0.6344], ["Ga", 0.3368, 0.6689, 0.6331], ["Ga", 0.3308, 0.167, 0.6331], ["Ga", 0.504, 0.4977, 0.6343], ["Ga", 0.6688, 0.8363, 0.6335], ["Ga", 0.5007, 0.0028, 0.6336], ["Ga", 0.6676, 0.3329, 0.6326], ["Ga", 0.8368, 0.6622, 0.6299], ["Ga", 0.8324, 0.1689, 0.6351], ["N", 0.1696, 0.6675, 0.6183], ["N", 0.3337, 0.0018, 0.6189], ["N", 0.1639, 0.168, 0.6184], ["N", 0.3397, 0.5029, 0.6193], ["N", 0.5015, 0.8357, 0.619], ["N", 0.5006, 0.332, 0.6184], ["N", 0.669, 0.6671, 0.6196], ["N", 0.8334, 0.0037, 0.6189], ["N", 0.6669, 0.1666, 0.6186], ["N", 0.8361, 0.4957, 0.6173], ["N", 0.0009, 0.8344, 0.6176], ["N", 0.0029, 0.3323, 0.6198], ["Ga", 0.1671, 0.6666, 0.5744], ["Ga", 0.3339, 0.0008, 0.5747], ["Ga", 0.1663, 0.1674, 0.5746], ["Ga", 0.3343, 0.5003, 0.5751], ["Ga", 0.5, 0.8339, 0.5749], ["Ga", 0.5001, 0.3332, 0.5747], ["Ga", 0.6661, 0.6666, 0.5749], ["Ga", 0.8332, 0.0011, 0.5749], ["Ga", 0.6668, 0.1666, 0.5748], ["Ga", 0.8338, 0.4986, 0.5738], ["Ga", 0.0005, 0.8339, 0.5739], ["Ga", 0.0003, 0.3325, 0.5754], ["N", 0.0, 0.5, 0.5601], ["N", 0.1667, 0.8333, 0.5601], ["N", 0.0, 0.0, 0.5601], ["N", 0.1667, 0.3333, 0.5601], ["N", 0.3333, 0.6667, 0.5601], ["N", 0.3333, 0.1667, 0.5601], ["N", 0.5, 0.5, 0.5601], ["N", 0.6667, 0.8333, 0.5601], ["N", 0.5, 0.0, 0.5601], ["N", 0.6667, 0.3333, 0.5601], ["N", 0.8333, 0.6667, 0.5601], ["N", 0.8333, 0.1667, 0.5601], ["Ga", 0.0, 0.5, 0.5159], ["Ga", 0.1667, 0.8333, 0.5159], ["Ga", 0.0, 0.0, 0.5159], ["Ga", 0.1667, 0.3333, 0.5159], ["Ga", 0.3333, 0.6667, 0.5159], ["Ga", 0.3333, 0.1667, 0.5159], ["Ga", 0.5, 0.5, 0.5159], ["Ga", 0.6667, 0.8333, 0.5159], ["Ga", 0.5, 0.0, 0.5159], ["Ga", 0.6667, 0.3333, 0.5159], ["Ga", 0.8333, 0.6667, 0.5159], ["Ga", 0.8333, 0.1667, 0.5159], ["N", 0.1667, 0.6667, 0.5015], ["N", 0.3333, 1.0, 0.5015], ["N", 0.1667, 0.1667, 0.5015], ["N", 0.3333, 0.5, 0.5015], ["N", 0.5, 0.8333, 0.5015], ["N", 0.5, 0.3333, 0.5015], ["N", 0.6667, 0.6667, 0.5015], ["N", 0.8333, 1.0, 0.5015], ["N", 0.6667, 0.1667, 0.5015], ["N", 0.8333, 0.5, 0.5015], ["N", 0.0, 0.8333, 0.5015], ["N", 1.0, 0.3333, 0.5015], ["Ga", 0.1667, 0.6667, 0.4573], ["Ga", 0.3333, 1.0, 0.4573], ["Ga", 0.1667, 0.1667, 0.4573], ["Ga", 0.3333, 0.5, 0.4573], ["Ga", 0.5, 0.8333, 0.4573], ["Ga", 0.5, 0.3333, 0.4573], ["Ga", 0.6667, 0.6667, 0.4573], ["Ga", 0.8333, 1.0, 0.4573], ["Ga", 0.6667, 0.1667, 0.4573], ["Ga", 0.8333, 0.5, 0.4573], ["Ga", 0.0, 0.8333, 0.4573], ["Ga", 1.0, 0.3333, 0.4573], ["N", 0.0, 0.5, 0.4429], ["N", 0.1667, 0.8333, 0.4429], ["N", 0.0, 0.0, 0.4429], ["N", 0.1667, 0.3333, 0.4429], ["N", 0.3333, 0.6667, 0.4429], ["N", 0.3333, 0.1667, 0.4429], ["N", 0.5, 0.5, 0.4429], ["N", 0.6667, 0.8333, 0.4429], ["N", 0.5, 0.0, 0.4429], ["N", 0.6667, 0.3333, 0.4429], ["N", 0.8333, 0.6667, 0.4429], ["N", 0.8333, 0.1667, 0.4429], ["Ga", 0.0, 0.5, 0.3987], ["Ga", 0.1667, 0.8333, 0.3987], ["Ga", 0.0, 0.0, 0.3987], ["Ga", 0.1667, 0.3333, 0.3987], ["Ga", 0.3333, 0.6667, 0.3987], ["Ga", 0.3333, 0.1667, 0.3987], ["Ga", 0.5, 0.5, 0.3987], ["Ga", 0.6667, 0.8333, 0.3987], ["Ga", 0.5, 0.0, 0.3987], ["Ga", 0.6667, 0.3333, 0.3987], ["Ga", 0.8333, 0.6667, 0.3987], ["Ga", 0.8333, 0.1667, 0.3987], ["N", 0.1667, 0.6667, 0.3842], ["N", 0.3333, 1.0, 0.3842], ["N", 0.1667, 0.1667, 0.3842], ["N", 0.3333, 0.5, 0.3842], ["N", 0.5, 0.8333, 0.3842], ["N", 0.5, 0.3333, 0.3842], ["N", 0.6667, 0.6667, 0.3842], ["N", 0.8333, 1.0, 0.3842], ["N", 0.6667, 0.1667, 0.3842], ["N", 0.8333, 0.5, 0.3842], ["N", 0.0, 0.8333, 0.3842], ["N", 1.0, 0.3333, 0.3842], ["H", 0.3333, 1.0, 0.3612], ["H", 0.1667, 0.1667, 0.3612], ["H", 0.3333, 0.5, 0.3612], ["H", 0.5, 0.8333, 0.3612], ["H", 0.6667, 0.6667, 0.3612], ["H", 0.6667, 0.1667, 0.3612], ["H", 0.8333, 0.5, 0.3612], ["H", 0.0, 0.8333, 0.3612], ["H", 1.0, 0.3333, 0.3612], ["Ga", 0.9994, 0.5005, 0.004], ["Ga", 0.1611, 0.8331, 0.0003], ["Ga", 0.9975, 0.9977, 0.0003], ["Ga", 0.1644, 0.3326, 0.9995], ["Ga", 0.3331, 0.6667, 0.0011], ["Ga", 0.3335, 0.1651, 0.0015], ["Ga", 0.4988, 0.4977, 0.9979], ["Ga", 0.6621, 0.8268, 0.9991], ["Ga", 0.4955, 0.997, 0.0006], ["Ga", 0.6708, 0.3455, 0.9971], ["Ga", 0.8211, 0.6583, 0.9983], ["Ga", 0.8314, 0.1677, 0.0005], ["N", 0.169, 0.6702, 0.0146], ["N", 0.3292, 0.9967, 0.0151], ["N", 0.1663, 0.1675, 0.0139], ["N", 0.3317, 0.4982, 0.0138], ["N", 0.4987, 0.833, 0.0146], ["N", 0.5001, 0.334, 0.0138], ["N", 0.6597, 0.6624, 0.0147], ["N", 0.8287, 0.9974, 0.013], ["N", 0.664, 0.1701, 0.0127], ["N", 0.8363, 0.5014, 0.0164], ["N", 0.9958, 0.8311, 0.0151], ["N", 0.9991, 0.3312, 0.0153], ["Ga", 0.1676, 0.6682, 0.0589], ["Ga", 0.3325, 0.9992, 0.0588], ["Ga", 0.1667, 0.167, 0.0584], ["Ga", 0.3337, 0.4994, 0.0581], ["Ga", 0.5002, 0.8334, 0.0586], ["Ga", 0.501, 0.3344, 0.058], ["Ga", 0.6659, 0.6658, 0.0582], ["Ga", 0.8324, 0.999, 0.058], ["Ga", 0.6663, 0.1682, 0.0577], ["Ga", 0.8329, 0.5005, 0.0592], ["Ga", 0.999, 0.8324, 0.0584], ["Ga", 0.0002, 0.3327, 0.059], ["N", 0.0, 0.5, 0.073], ["N", 0.1667, 0.8333, 0.073], ["N", 0.0, 0.0, 0.073], ["N", 0.1667, 0.3333, 0.073], ["N", 0.3333, 0.6667, 0.073], ["N", 0.3333, 0.1667, 0.073], ["N", 0.5, 0.5, 0.073], ["N", 0.6667, 0.8333, 0.073], ["N", 0.5, 0.0, 0.073], ["N", 0.6667, 0.3333, 0.073], ["N", 0.8333, 0.6667, 0.073], ["N", 0.8333, 0.1667, 0.073], ["Ga", 0.0, 0.5, 0.1172], ["Ga", 0.1667, 0.8333, 0.1172], ["Ga", 0.0, 0.0, 0.1172], ["Ga", 0.1667, 0.3333, 0.1172], ["Ga", 0.3333, 0.6667, 0.1172], ["Ga", 0.3333, 0.1667, 0.1172], ["Ga", 0.5, 0.5, 0.1172], ["Ga", 0.6667, 0.8333, 0.1172], ["Ga", 0.5, 0.0, 0.1172], ["Ga", 0.6667, 0.3333, 0.1172], ["Ga", 0.8333, 0.6667, 0.1172], ["Ga", 0.8333, 0.1667, 0.1172], ["N", 0.1667, 0.6667, 0.1317], ["N", 0.3333, 1.0, 0.1317], ["N", 0.1667, 0.1667, 0.1317], ["N", 0.3333, 0.5, 0.1317], ["N", 0.5, 0.8333, 0.1317], ["N", 0.5, 0.3333, 0.1317], ["N", 0.6667, 0.6667, 0.1317], ["N", 0.8333, 1.0, 0.1317], ["N", 0.6667, 0.1667, 0.1317], ["N", 0.8333, 0.5, 0.1317], ["N", 0.0, 0.8333, 0.1317], ["N", 1.0, 0.3333, 0.1317], ["Ga", 0.1667, 0.6667, 0.1758], ["Ga", 0.3333, 1.0, 0.1758], ["Ga", 0.1667, 0.1667, 0.1758], ["Ga", 0.3333, 0.5, 0.1758], ["Ga", 0.5, 0.8333, 0.1758], ["Ga", 0.5, 0.3333, 0.1758], ["Ga", 0.6667, 0.6667, 0.1758], ["Ga", 0.8333, 1.0, 0.1758], ["Ga", 0.6667, 0.1667, 0.1758], ["Ga", 0.8333, 0.5, 0.1758], ["Ga", 0.0, 0.8333, 0.1758], ["Ga", 1.0, 0.3333, 0.1758], ["N", 0.0, 0.5, 0.1903], ["N", 0.1667, 0.8333, 0.1903], ["N", 0.0, 0.0, 0.1903], ["N", 0.1667, 0.3333, 0.1903], ["N", 0.3333, 0.6667, 0.1903], ["N", 0.3333, 0.1667, 0.1903], ["N", 0.5, 0.5, 0.1903], ["N", 0.6667, 0.8333, 0.1903], ["N", 0.5, 0.0, 0.1903], ["N", 0.6667, 0.3333, 0.1903], ["N", 0.8333, 0.6667, 0.1903], ["N", 0.8333, 0.1667, 0.1903], ["Ga", 0.0, 0.5, 0.2344], ["Ga", 0.1667, 0.8333, 0.2344], ["Ga", 0.0, 0.0, 0.2344], ["Ga", 0.1667, 0.3333, 0.2344], ["Ga", 0.3333, 0.6667, 0.2344], ["Ga", 0.3333, 0.1667, 0.2344], ["Ga", 0.5, 0.5, 0.2344], ["Ga", 0.6667, 0.8333, 0.2344], ["Ga", 0.5, 0.0, 0.2344], ["Ga", 0.6667, 0.3333, 0.2344], ["Ga", 0.8333, 0.6667, 0.2344], ["Ga", 0.8333, 0.1667, 0.2344], ["N", 0.1667, 0.6667, 0.2489], ["N", 0.3333, 1.0, 0.2489], ["N", 0.1667, 0.1667, 0.2489], ["N", 0.3333, 0.5, 0.2489], ["N", 0.5, 0.8333, 0.2489], ["N", 0.5, 0.3333, 0.2489], ["N", 0.6667, 0.6667, 0.2489], ["N", 0.8333, 1.0, 0.2489], ["N", 0.6667, 0.1667, 0.2489], ["N", 0.8333, 0.5, 0.2489], ["N", 0.0, 0.8333, 0.2489], ["N", 1.0, 0.3333, 0.2489], ["H", 0.3333, 1.0, 0.2719], ["H", 0.1667, 0.1667, 0.2719], ["H", 0.3333, 0.5, 0.2719], ["H", 0.5, 0.8333, 0.2719], ["H", 0.6667, 0.6667, 0.2719], ["H", 0.6667, 0.1667, 0.2719], ["H", 0.8333, 0.5, 0.2719], ["H", 0.0, 0.8333, 0.2719], ["H", 1.0, 0.3333, 0.2719], ["O", 0.3651, 0.1607, 0.9607], ["O", 0.0108, 0.3362, 0.9111], ["O", 0.3755, 0.4484, 0.7873], ["Ta", 0.8114, 0.6841, 0.7918], ["Zr", 0.3545, 0.3261, 0.703], ["Zr", 0.7262, 0.8757, 0.7159], ["O", 0.6203, 0.0926, 0.9041], ["O", 0.3164, 0.4838, 0.7282], ["Ta", 0.6691, 0.9543, 0.8806], ["Ta", 0.5136, 0.1462, 0.8148], ["Zr", 0.4289, 0.8498, 0.7054], ["O", 0.522, 0.7343, 0.7254], ["O", 0.7981, 0.9079, 0.8621], ["O", 0.429, 0.3735, 0.8524], ["O", 0.2155, 0.3807, 0.6758], ["O", 0.0958, 0.5997, 0.9039], ["O", 0.3108, 0.0311, 0.9042], ["O", 0.0434, 0.5045, 0.6734], ["O", 0.3486, 0.9355, 0.7366], ["Zr", 0.4256, 0.7854, 0.8181], ["Ta", 0.3827, 0.1182, 0.7516], ["O", 0.5796, 0.9532, 0.8458], ["O", 0.6209, 0.9891, 0.7208], ["Ta", 0.1737, 0.5218, 0.8677], ["Ta", 0.7944, 0.2313, 0.9229], ["Ta", 0.9913, 0.8239, 0.6913], ["O", 0.5225, 0.4774, 0.6761], ["O", 0.3144, 0.6365, 0.9578], ["O", 0.7416, 0.4908, 0.7875], ["O", 0.8461, 0.1777, 0.9585], ["O", 0.1455, 0.3413, 0.9571], ["O", 0.2707, 0.6896, 0.8501], ["Zr", 0.2676, 0.2977, 0.8152], ["Zr", 0.9731, 0.2412, 0.7576], ["Ta", 0.1713, 0.7759, 0.7599], ["O", 0.8098, 0.1799, 0.6761], ["O", 0.2461, 0.1746, 0.7414], ["O", 0.4984, 0.2903, 0.9075], ["Zr", 0.6818, 0.192, 0.7036], ["Ta", 0.4584, 0.1065, 0.9349], ["O", 0.9879, 0.4815, 0.8552], ["O", 0.0307, 0.0337, 0.9583], ["O", 0.8901, 0.665, 0.9173], ["O", 0.1484, 0.8304, 0.6732], ["O", 0.2998, 0.1872, 0.6723], ["O", 0.5661, 0.2004, 0.7683], ["O", 0.7288, 0.5113, 0.8729], ["O", 0.1905, 0.394, 0.8432], ["O", 0.4465, 0.9689, 0.8014], ["Zr", 0.9836, 0.9257, 0.8535], ["O", 0.0095, 0.5064, 0.9623], ["O", 0.6496, 0.2559, 0.9489], ["O", 0.5421, 0.4723, 0.7339], ["O", 0.2403, 0.7224, 0.7902], ["O", 0.8443, 0.0968, 0.9023], ["O", 0.3828, 0.202, 0.7977], ["Ta", 0.9235, 0.579, 0.8797], ["O", 0.9755, 0.966, 0.6737], ["O", 0.9951, 0.753, 0.8595], ["O", 0.4946, 0.6591, 0.8466], ["O", 0.1314, 0.8375, 0.9583], ["O", 0.3363, 0.6778, 0.6755], ["O", 0.5828, 0.587, 0.903], ["O", 0.4821, 0.7186, 0.7841], ["Ta", 0.9886, 0.8437, 0.9377], ["O", 0.8648, 0.6408, 0.6708], ["O", 0.0702, 0.8817, 0.7295], ["O", 0.4963, 0.0098, 0.6754], ["Zr", 0.6701, 0.4654, 0.925], ["O", 0.0479, 0.3593, 0.7234], ["O", 0.5988, 0.7836, 0.9594], ["O", 0.1772, 0.1066, 0.8491], ["O", 0.0086, 0.9613, 0.9023], ["O", 0.7815, 0.1982, 0.7477], ["Ta", 0.4776, 0.6487, 0.9332], ["O", 0.4495, 0.1418, 0.8536], ["O", 0.2929, 0.5412, 0.9045], ["O", 0.7227, 0.6559, 0.8295], ["O", 0.7988, 0.7313, 0.7129], ["O", 0.2125, 0.9598, 0.7768], ["O", 0.9558, 0.3862, 0.7823], ["O", 0.6809, 0.3458, 0.6741], ["Ta", 0.4738, 0.5815, 0.7551], ["O", 0.4793, 0.5017, 0.9552], ["O", 0.2055, 0.6738, 0.7263], ["O", 0.5464, 0.8023, 0.9025], ["Ta", 0.5762, 0.5609, 0.8591], ["O", 0.6942, 0.7044, 0.7662], ["O", 0.8158, 0.4057, 0.909], ["Ta", 0.1759, 0.512, 0.6994], ["Ta", 0.1363, 0.5014, 0.9366], ["O", 0.0917, 0.1862, 0.7883], ["O", 0.763, 0.4046, 0.7302], ["Ta", 0.3357, 0.1854, 0.8807], ["O", 0.8432, 0.7781, 0.9644], ["O", 0.9096, 0.0264, 0.7427], ["O", 0.9487, 0.8883, 0.8047], ["O", 0.7101, 0.2546, 0.814], ["O", 0.6717, 0.8533, 0.6743], ["O", 0.4626, 0.973, 0.9592], ["O", 0.2197, 0.2381, 0.9028], ["Ta", 0.7728, 0.3447, 0.7735], ["Zr", 0.0434, 0.1641, 0.9246], ["O", 0.4741, 0.2105, 0.7163], ["Zr", 0.6985, 0.5091, 0.702], ["Zr", 0.0595, 0.006, 0.7659], ["O", 0.9816, 0.6998, 0.7722], ["O", 0.7107, 0.4975, 0.9684]]}, "definitions": "The barrier for holes is the channel's valence edge less the insulator's, and that for electrons is the insulator's conduction edge less the channel's. By our own rule, the glass's valence edge passes over one filled level for every 20 anions, which in oxides usually puts it 0.2 to 0.7 eV under the highest, and with nitrogen can put it further. Its conduction edge passes over up to as many empty levels that are spread over fewer than ten atoms.", "run_times": ["r²SCAN and HSE06 on the channel's crystal (4 atoms): 11 s on 16 vCPUs (Intel Xeon).", "melt, quench and vibrations of the glass with PET-MAD, 6 runs (99 atoms): 1,758 to 2,033 s each on 4 vCPUs (AMD EPYC).", "r²SCAN relaxation of the glass in the DFT code, 6 runs (99 atoms): 160 to 727 s each on 16 vCPUs (AMD EPYC, Intel Xeon).", "levels of the glass in the DFT code, once with HSE06 and twice with dielectric-dependent PBE0, 6 runs (99 atoms): 276 to 419 s each on 16 vCPUs (AMD EPYC, Intel Xeon).", "melt and quench of the insulator on the channel with PET-MAD, 10 runs (276 atoms): 641 to 2,430 s each on 16 vCPUs (AMD EPYC, Intel Xeon).", "r²SCAN relaxation of the stack in the DFT code, 10 runs (366 atoms): 401 to 591 s each on 16 vCPUs (AMD EPYC, Intel Xeon)."]}